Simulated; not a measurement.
{"formula": "InTeSe", "space_group": "P2_1/c", "property": "refractive index and optical absorption", "method": {"name": "r²SCAN+rVV10 by independent particles, moved to HSE06's gap, without excitons, local fields, phonons or spin–orbit coupling", "program": "dft", "known_error": "In our tests on 54 crystals with direct gaps over 1.2 eV, it missed the refractive index measured below the gap by 3% on average, while Abbe numbers were about a quarter too high, and absorption near the edge was often only half the measured."}, "notes": ["Local fields would lower the index and the absorption most for light polarised perpendicular to its layers. In our tests on four layered semiconductors, that index less the one within the layers was 0.2 to 0.6 too high, so a large birefringence may be half the real one, and a small one many times too small or of the wrong sign. If p, d or f levels of Te form a band edge, spin–orbit coupling mixes them, which can shrink the spread between polarisations.", "The onsets share the error of HSE06's gap. In our tests on 150 semiconductors to which it gave 1 to 4 eV, HSE06 missed the measured gap by 0.3 eV on average, and was up to about 1 eV too narrow in ionic ones.", "Coordinates of k are in the reciprocal axes of the conventional cell.", "The remaining notes are on the crystal's structure and ground state.", "Without spin–orbit coupling, a narrow gap in r²SCAN+rVV10 of a compound of Sb, Te, Hg or Tl can be too wide as well as too narrow."], "caution": "Some of these results are doubtful; see the notes after them.", "structure": {"cell": {"a": 8.142, "b": 6.38, "c": 7.414, "beta": 107.22}, "sites": [["In", "4e", 0.1875, 0.159, 0.3659], ["Te", "4e", 0.357, 0.0284, 0.7305], ["Se", "4e", 0.0991, 0.6417, 0.6013]], "relaxed_in": "r²SCAN+rVV10", "starting_structure": "a calculated one from the Alexandria database"}, "values": {"refractive_index_at_long_wavelengths": 3.55, "electronic_permittivity": 12.8, "refractive_index_at_589_nm": 4.67, "refractive_index_at_589_nm_by_polarisation": {"at 24° from a": 3.61, "along b": 5.77, "at 42° from c": 4.47}, "birefringence_at_long_wavelengths": 1.155, "birefringence_at_589_nm": 2.166, "abbe_number": null, "onset_of_direct_absorption_at_1_per_μm_eV": 1.53, "onset_above_band_gap_eV": 0.19, "onset_of_direct_absorption_at_10_per_μm_eV": 1.74, "direct_absorption_at_589_nm_per_μm": 52, "efficiency_of_an_ideal_solar_cell_0.5_μm_thick_by_direct_absorption_percent": 26.7}, "ground_state": {"method": "r²SCAN+rVV10", "program": "dft", "energy_above_hull_meV_per_atom": 105, "magnetic_order": "none"}, "notes_on_the_results": {"notes": ["Every transition is moved up by 0.33 eV, which makes the least direct gap 1.52 eV, as in HSE06. The band gap in HSE06 is 1.35 eV, and without phonons nothing is absorbed between the two.", "The transition across r²SCAN+rVV10's least direct gap, at a point near k = (0, 0.2, 0), is allowed: its Kane energy 2|p|²/m is 1.96 eV, as a mean over polarisations.", "Some polarisation reaches 1 per μm at 1.52 eV, and at 1.78 eV all of them do, a spread of 0.26 eV. The first polarisation lies nearly perpendicular to the bc plane and the last at 4° from c, 90° apart.", "Up to 9 eV, the mean ε₂, smoothed, has peaks of 24 at 2.1 eV and 12 at 4.0 eV.", "Light of 589 nm lies above the direct gap, so the index there is the real part of a complex one, which we haven't tested and which can change fast with the wavelength. The mean index doesn't rise from 656 nm to 486, where it is 5.13 and 2.91, so it has no Abbe number.", "The mean indices, the absorption, its onsets and the efficiency are from n and k averaged over the three principal polarisations, whose permittivities are the eigenvalues of the complex tensor. The electronic permittivity is the mean of those eigenvalues in the static limit, and so needn't be the mean index squared. At 589 nm the three polarisations have indices of 3.62, 4.62 and 5.77, and coefficients 4πk/λ of 9.1, 57 and 89 per μm. The principal polarisations aren't all linear here, so their indices differ from those of linear ones, which give the birefringence. The onsets that are given for single polarisations are for linear ones, which needn't be these. Where the polarisations differ much, a real film or powder can be far from their mean, depending on its grains' size and orientation.", "Sunlight (AM1.5G) offers 34.8 mA/cm² above the band gap of 1.35 eV, of which a film 500 nm thick on a mirror, with no reflection at its front, absorbs 27.8 by direct transitions. With only the radiative loss of a perfect absorber with that gap, a film's efficiency would be 26.7%.", "Spin–orbit coupling, which is left out, narrows the least direct gap by 0.07 eV, and may move the onsets by as much."]}, "run_times": {"this_property": ["HSE06 single point with band energies (12 atoms, 48 k-points, bands at 10 k-points): 47 s on 16 vCPUs (AMD EPYC).", "r²SCAN+rVV10 single point with independent-particle optics, 2 runs (12 atoms, 48 k-points): 37 s (1 k-point for the optics, 20 empty bands) and 19 min (65 empty bands) on 4 vCPUs (AMD EPYC).", "Together these used 90 vCPU-minutes."]}}